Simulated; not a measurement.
{"formula": "Ca3GdTi4O12", "space_group": "Pm", "property": "plasma frequency and Fermi velocity", "method": {"name": "r²SCAN+U (U = 1.4 eV on Ti)", "program": "The DFT code and BoltzTraP2 26.3.1", "known_error": "In our tests on 28 metals, its plasma frequencies missed the measured ones by 13% in the median and were mostly too high, most of all in the magnets Fe and FeSn, at 1.7 and 2.6 times the measured."}, "notes": ["BoltzTraP2 interpolated the bands from 260 irreducible k-points. The sums over the Fermi surface are at 300 K, without spin–orbit coupling. The plasma frequency is Drude's, unscreened. All electrons are taken to have one mean free path λ, which isn't calculated. Correlations that make electrons heavier are left out.", "These figures depend on the U, and this method can leave a real Mott insulator metallic.", "These are the figures of the magnetic order that is given, and can change much with that order.", "The remaining notes are on the crystal's structure and ground state.", "r²SCAN+U can choose the wrong magnetic order, or give one to a crystal that really has none."], "caution": "The crystal's structure or ground state is in some doubt; see the notes after the results.", "values": {"plasma_frequency_eV": 1.79, "rms_fermi_velocity_1e5_m_per_s": 2.99, "resistivity_times_mean_free_path_1e-16_ohm_m2": 46.4, "lowest_plasma_frequency_eV": 1.63, "highest_plasma_frequency_eV": 1.92, "resistivity_times_mean_free_path_along_best_axis_1e-16_ohm_m2": 41.4, "resistivity_times_mean_free_path_along_worst_axis_1e-16_ohm_m2": 53.6, "spin_polarisation_of_current_percent": -100}, "structure": {"cell": {"a": 5.375, "b": 7.664, "c": 5.49, "beta": 90.16}, "sites": [["Ca", "1a", 0, 0, 0], ["Ca", "1a", 0.4816, 0, 0.4982], ["Ca", "1b", 0.5027, 0.5, 0.5914], ["Gd", "1b", 0.9817, 0.5, 0.0986], ["Ti", "2c", 0.4898, 0.2473, 0.0436], ["Ti", "2c", 0.9936, 0.2475, 0.5473], ["O", "1a", 0.5706, 0, 0.068], ["O", "1a", 0.9098, 0, 0.5661], ["O", "1b", 0.0741, 0.5, 0.522], ["O", "1b", 0.4035, 0.5, 0.0214], ["O", "2c", 0.1952, 0.2122, 0.2492], ["O", "2c", 0.2875, 0.2072, 0.7508], ["O", "2c", 0.703, 0.2977, 0.3318], ["O", "2c", 0.7897, 0.296, 0.8403]], "relaxed_in": "r²SCAN+U (U = 1.4 eV on Ti)", "starting_structure": "a guess, made by putting other elements into another crystal's structure, and relaxing or resizing it with learned potentials"}, "ground_state": {"method": "r²SCAN+U", "program": "dft", "energy_above_hull_meV_per_atom": 0, "magnetic_order": "ferromagnetic"}, "notes_on_the_results": {"notes": ["The plasma frequency is 1.92 eV along b, 1.81 at 18° from c and 1.63 at 18° from the normal to the bc plane, with a root mean square of 1.79.", "The resistivity times λ is 41.4 × 10⁻¹⁶ Ω m² along b, 45.9 at 16° from c and 53.6 at 16° from the normal to the bc plane, with a harmonic mean of 46.4.", "The mean plasma frequency is 0.02 eV for the majority spin and 1.79 eV for the minority spin, which add in squares. In these sums the two spins have 0.00 and 0.15 states per eV and atom. With one relaxation time, the current's spin polarisation is 100%, in favour of the minority spin.", "The remaining notes are on the crystal's structure and ground state.", "The ground state's Fermi level lies about 0.6 eV above a gap of about 2.8 eV, with 1 electron between them for every 20 atoms.", "The crystal comes out as a metal with its U, which suits insulators: a U favours moments, and an order of charges or orbitals that would open a gap can be missed."]}, "run_times": {"this_property": ["r²SCAN+U single point with band energies, 3 runs (20 atoms, 500 k-points, spin-polarised): from 99 s (bands at 260 k-points) to 2.3 min (bands at 320 k-points) on 16 vCPUs, summing to 5.9 min.", "BoltzTraP2, band interpolation and Boltzmann transport, 2 runs (20 atoms): 2 s (9 bands, 108 irreducible k-points) and 3 s (10 bands, 260 irreducible k-points) on 4 vCPUs (Intel Xeon).", "Together these used 95 vCPU-minutes."]}}